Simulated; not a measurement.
{"formula": "Be(OH)2", "space_group": "P4_12_12", "property": "refractive index and optical absorption", "method": {"name": "r²SCAN by independent particles, moved to HSE06's gap, without excitons, local fields, phonons or spin–orbit coupling", "program": "dft", "known_error": "In our tests on 54 crystals with direct gaps over 1.2 eV, it missed the refractive index measured below the gap by 3% on average, while Abbe numbers were about a quarter too high, and absorption near the edge was often only half the measured."}, "notes": ["The onsets share the error of HSE06's gap. In our tests on 19 crystals other than halides to which it gave over 6 eV, HSE06 missed the measured gap, mostly an edge of absorption, by 0.65 eV on average, and was usually too narrow.", "The remaining notes are on the crystal's structure and ground state.", "A real form can lie above another if it is made at high pressure or temperature. DFT can also misrank two forms, as r²SCAN puts rutile above anatase, and hcp Co above bcc.", "The gap in r²SCAN is typically 20 to 30% too narrow, by our tests."], "structure": {"cell": {"a": 4.786, "c": 5.878}, "sites": [["Be", "4a", 0.1694, 0.1694, 0], ["O", "8b", 0.1665, 0.7742, 0.478], ["H", "8b", 0.0821, 0.7432, 0.932]], "relaxed_in": "r²SCAN", "starting_structure": "a calculated one from the Materials Project"}, "values": {"refractive_index_at_long_wavelengths": 1.56, "electronic_permittivity": 2.43, "refractive_index_at_589_nm": 1.57, "refractive_index_at_589_nm_by_polarisation": {"across c": 1.57, "along c": 1.56}, "birefringence_at_long_wavelengths": 0.003, "birefringence_at_589_nm": 0.003, "abbe_number": 92, "onset_of_direct_absorption_at_1_per_μm_eV": 7.59, "onset_above_band_gap_eV": 0.11, "onset_of_direct_absorption_at_10_per_μm_eV": 8.23, "direct_absorption_at_589_nm_per_μm": 0, "efficiency_of_an_ideal_solar_cell_0.5_μm_thick_by_direct_absorption_percent": 0.0}, "measured": ["Measured on Be(OH)2 (behoite (β), P212121): refractive index 1.544 (mean or single listed index)."], "ground_state": {"method": "r²SCAN", "program": "dft", "energy_above_hull_meV_per_atom": 15, "magnetic_order": "none"}, "notes_on_the_results": {"notes": ["Every transition is moved up by 1.26 eV, which makes the least direct gap 7.47 eV, as in HSE06. That is also its band gap.", "The transition across r²SCAN's least direct gap, at Γ, is forbidden or nearly so: its Kane energy 2|p|²/m is under 0.01 eV. The first transition at that point whose mean Kane energy is 1 eV or more lies 0.09 eV higher.", "Some polarisation reaches 1 per μm at 7.57 eV, and at 7.73 eV all of them do, a spread of 0.16 eV. By axis, it is first reached at 7.57 eV across c and 7.73 eV along c.", "Up to 14 eV, the mean ε₂, smoothed by 0.1 eV, has peaks of 1.4 at 10.9 eV and 1.8 at 12.6 eV.", "The remaining notes are on the crystal's structure and ground state.", "The crystal's relaxation began in space group P2_12_12_1 with 20 atoms in the primitive cell, and ended within 0.03 Å of the higher symmetry of space group P4_12_12.", "The crystal lies 15 meV per atom above another structure of this formula, a measured one (COD 9014803) in space group P2_12_12_1."]}, "run_times": {"this_property": ["HSE06 single point with band energies (20 atoms, 54 k-points, bands at 5 k-points): 18 s on 16 vCPUs (Intel Xeon).", "r²SCAN single point with independent-particle optics (20 atoms, 128 k-points, 74 bands, k·p interpolation between the k-points): 28 s on 4 vCPUs (Intel Xeon).", "r²SCAN single point with independent-particle optics (20 atoms, 128 k-points, 1 k-point for the optics, 31 empty bands): 15 s on 4 vCPUs (Intel Xeon).", "Together these used 7.7 vCPU-minutes."]}}